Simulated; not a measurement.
{"formula": "Mg2Rh2In3", "space_group": "C2/m", "property": "relaxed structure and formation energy", "method": {"name": "r²SCAN", "program": "dft", "known_error": "On alloys and other crystals with few anions or none in our tests, it missed measured formation enthalpies by 0.05 eV per atom and volumes by 1.5% on average. Its competing phases and elements may have used any of our builds. Put on one zero, their energies agreed within 0.13 meV per atom in nine of ten, but about one magnetic run in fifty ended in another state."}, "notes": ["A learned potential took the relaxation's first steps, and DFT finished it. No distortion of lower symmetry was looked for, except any that an order of spins or orbitals brings, so the crystal may be unstable against one.", "The hull is built from a list of measured and predicted phases of these elements, in the same method. Most of those were relaxed by a learned potential and then loosely by DFT, which in a few left the potential's cell as it was.", "In our tests the cohesive energies of 22 transition metals missed by 0.4 eV per atom on average, and a compound carries its elements' errors in proportion.", "The states at the Fermi level are averaged over about 0.1 eV.", "A label such as In1 counts that element's sites, in the structure's order.", "The formation energy is relative to hcp Mg, fcc Rh and tetragonal In.", "Our list of phases has no other structure of this formula, so none was compared."], "structure": {"cell": {"a": 9.698, "b": 4.126, "c": 7.229, "beta": 108.28}, "sites": [["Mg", "4i", 0.3448, 0, 0.1856], ["Rh", "4i", 0.3571, 0, 0.8035], ["In", "2a", 0, 0, 0], ["In", "4i", 0.1342, 0, 0.4539]], "relaxed_in": "r²SCAN", "before_relaxation": {"source": "a guess, made by putting other elements into another crystal's structure, and relaxing or resizing it with learned potentials", "space_group": "C2/m", "cell": {"a": 9.645, "b": 4.151, "c": 7.206, "beta": 108.72}, "sites": [["Mg", "4i", 0.3452, 0, 0.1868], ["Rh", "4i", 0.3576, 0, 0.8037], ["In", "2a", 0, 0, 0], ["In", "4i", 0.1328, 0, 0.4526]]}}, "values": {"formation_energy_eV_per_atom": -0.415, "energy_above_hull_meV_per_atom": 44, "cohesive_energy_eV_per_atom": 3.49, "band_gap_eV": 0.0, "states_at_fermi_level_per_eV_per_atom": 0.36, "unenhanced_sommerfeld_coefficient_mJ_per_K2_per_mol_of_atoms": 0.84, "density_g_per_cm3": 7.24, "volume_Å3_per_atom": 19.62, "magnetic_order": "none", "dimensions_of_bonding": 3, "is_polar": false, "nearest_neighbours_Å": {"Rh–In": 2.64, "Mg–Rh": 2.8}, "neighbours": {"Mg": "4 Rh (1 at 2.80, 2 at 2.86 and 1 at 2.87 Å), 8 In at 3.10 to 3.53 Å and 2 Mg at 3.43 Å", "Rh": "5 In (2 at 2.64, 1 at 2.76 and 2 at 2.80 Å) and 4 Mg (1 at 2.80, 2 at 2.86 and 1 at 2.87 Å)", "In1": "4 Rh at 2.64 Å, 6 Mg (4 at 3.10 and 2 at 3.19 Å) and 2 In at 3.13 Å", "In2": "3 Rh (1 at 2.76 and 2 at 2.80 Å), 4 In (1 at 2.88, 2 at 2.97 and 1 at 3.13 Å) and 5 Mg (1 at 3.23, 2 at 3.28 and 2 at 3.53 Å)"}, "shortest_distances_of_other_pairs_Å": {"Rh–Rh": 3.29}, "lowest_mixture_of_other_formulas": [{"formula": "MgRhIn", "space_group": "P4_2/mmc", "share_of_atoms": 0.673, "formation_energy_eV_per_atom": -0.513, "structure_is_from": "Alexandria"}, {"formula": "Mg3Rh2In7", "space_group": "C2/c", "share_of_atoms": 0.245, "formation_energy_eV_per_atom": -0.333, "structure_is_by_analogy": true}, {"formula": "RhIn3", "space_group": "P4_2/mnm", "share_of_atoms": 0.082, "formation_energy_eV_per_atom": -0.392, "structure_is_from": "the Materials Project"}], "energy_above_that_mixture_meV_per_atom": 44}, "notes_on_the_results": {"notes": ["The relaxed crystal is itself among the listed phases, one built by analogy with a form of Sr₂Rh₂In₃.", "No lower state came from starting with parallel or opposed spins."]}, "run_times": {"relaxation_and_ground_state": ["The learned potential PET-MAD, first guess at the structure, which DFT may not use (7 atoms): 10 s on 4 vCPUs (AMD EPYC).", "r²SCAN single point, 6 runs (7 atoms): from 9 s (240 k-points, light settings) to 27 s (240 k-points, spin-polarised, light settings) on 4 vCPUs (AMD EPYC), summing to 92 s.", "r²SCAN single point, 5 runs: from 10 s (7 atoms, 720 k-points) to 13 s (14 atoms, 120 k-points, spin-polarised, light settings) on 16 vCPUs (AMD EPYC), summing to 54 s.", "r²SCAN relaxation, 2 runs (7 atoms): 9 s (288 k-points, 6 steps) and 18 s (720 k-points, 5 steps) on 16 vCPUs (AMD EPYC).", "r²SCAN single point with band energies (7 atoms, 384 k-points, bands at 418 k-points): 9 s on 16 vCPUs (AMD EPYC).", "Together these used 31 vCPU-minutes."]}}